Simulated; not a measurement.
{"formula": "La8Al2Si", "space_group": "C2/m", "property": "relaxed structure and formation energy", "method": {"name": "r²SCAN", "program": "dft", "known_error": "On alloys and other crystals with few anions or none in our tests, it missed measured formation enthalpies by 0.05 eV per atom and volumes by 1.5% on average. Its competing phases and elements may have used any of our builds. Put on one zero, their energies agreed within 0.13 meV per atom in nine of ten, but about one magnetic run in fifty ended in another state."}, "notes": ["The hull is built from a list of measured and predicted phases of these elements, in the same method. Most of those were relaxed by a learned potential and then loosely by DFT, which in a few left the potential's cell as it was.", "The states at the Fermi level are averaged over about 0.1 eV.", "A label such as La1 counts that element's sites, in the structure's order.", "The formation energy is relative to double hcp La, fcc Al and diamond Si.", "Our list of phases has no other structure of this formula, so none was compared."], "values": {"formation_energy_eV_per_atom": -0.306, "energy_above_hull_meV_per_atom": 47, "cohesive_energy_eV_per_atom": 4.24, "band_gap_eV": 0.0, "states_at_fermi_level_per_eV_per_atom": 0.83, "unenhanced_sommerfeld_coefficient_mJ_per_K2_per_mol_of_atoms": 1.96, "density_g_per_cm3": 5.81, "volume_Å3_per_atom": 31.0, "magnetic_order": "none", "dimensions_of_bonding": 3, "is_polar": false, "nearest_neighbours_Å": {"La–Si": 3.02, "La–Al": 3.28}, "neighbours": {"La1": "1 Si at 3.11 Å, 10 La at 3.29 to 4.14 Å and 2 Al at 3.36 Å", "La2": "1 Si at 3.02 Å, 3 Al (2 at 3.28 and 1 at 3.40 Å) and 7 La (2 at 3.43, 2 at 3.44 and 3 at 3.94 Å)", "La3": "4 Al (1 at 3.38, 2 at 3.44 and 1 at 3.78 Å) and 9 La at 3.43 to 4.05 Å", "La4": "2 Si at 3.13 Å, 9 La (3 at 3.23 to 3.29 and 6 at 3.73 to 4.14 Å) and 2 Al at 3.41 and 3.91 Å", "Al": "11 La at 3.28 to 3.91 Å", "Si": "8 La (2 at 3.02, 2 at 3.11 and 4 at 3.13 Å)"}, "lowest_mixture_of_other_formulas": [{"formula": "La3Al", "space_group": "P6_3/mmc", "share_of_atoms": 0.727, "formation_energy_eV_per_atom": -0.259, "structure_is_from": "the Materials Project"}, {"formula": "La5Si3", "space_group": "I4/mcm", "share_of_atoms": 0.242, "formation_energy_eV_per_atom": -0.676, "structure_is_from": "the Materials Project"}, {"formula": "La", "share_of_atoms": 0.03}], "energy_above_that_mixture_meV_per_atom": 47}, "structure": {"cell": {"a": 19.116, "b": 5.371, "c": 6.963, "beta": 107.45}, "sites": [["La", "4i", 0.0887, 0, 0.454], ["La", "4i", 0.1545, 0, 0.9695], ["La", "4i", 0.2831, 0, 0.7161], ["La", "4i", 0.5012, 0, 0.233], ["Al", "4i", 0.3293, 0, 0.2836], ["Si", "2a", 0, 0, 0]], "relaxed_in": "r²SCAN", "before_relaxation": {"source": "a calculated one from the Alexandria database", "space_group": "C2/m", "cell": {"a": 19.033, "b": 5.279, "c": 7.108, "beta": 107.93}, "sites": [["La", "4i", 0.0906, 0, 0.4551], ["La", "4i", 0.1557, 0, 0.9653], ["La", "4i", 0.2889, 0, 0.7029], ["La", "4i", 0.4959, 0, 0.2301], ["Al", "4i", 0.3266, 0, 0.2818], ["Si", "2a", 0, 0, 0]]}}, "notes_on_the_results": {"notes": ["DFT reaches this structure both by itself and after a learned potential has taken the relaxation's first steps. No distortion of lower symmetry was looked for, except any that an order of spins or orbitals brings, so the crystal may be unstable against one.", "No lower state came from starting with parallel or opposed spins."]}, "run_times": {"relaxation_and_ground_state": ["The learned potential PET-MAD, first guess at the structure, which DFT may not use (11 atoms): 24 s on 4 vCPUs (Intel Xeon).", "r²SCAN single point, 3 runs (11 atoms): from 15 s (120 k-points, light settings) to 50 s (36 k-points, spin-polarised) on 4 vCPUs (AMD EPYC), summing to 96 s.", "r²SCAN single point, 18 runs (11 atoms): from 12 s to 27 s (both of those: 120 k-points, spin-polarised, light settings) on 16 vCPUs (AMD EPYC), summing to 5.5 min.", "r²SCAN relaxation, 2 runs (11 atoms): 13 s (48 k-points, 6 steps) and 28 s (144 k-points, 8 steps) on 16 vCPUs (AMD EPYC).", "r²SCAN single point with band energies (11 atoms, 144 k-points, bands at 180 k-points): 23 s on 16 vCPUs (AMD EPYC).", "Together these used 1.9 vCPU-hours."]}}